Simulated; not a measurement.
{"formula": "ScZr2Cu", "space_group": "P4mm", "property": "optical response and colour of a metal", "method": {"name": "r²SCAN", "program": "dft", "known_error": "In our tests on 21 metals, its reflectance near 633 nm missed the measured one by 4 percentage points in the median, but by 19 to 28 in copper, TiN and AuAl₂, and in an earlier test by 38 in VN."}, "notes": ["The spectrum is that of independent particles, without local fields or spin–orbit coupling. The free electrons' damping isn't calculated, but taken as 0.1 eV. The transitions between bands are smeared by 0.1 eV, and their lifetimes, which would smooth peaks and dips, are left out.", "A reflectance is a flat surface's at normal incidence, and the colour is that of its mirror reflection in daylight. They and ε are means over polarisations. The film is free-standing and has that mean ε, and the sunlight is AM1.5G. The sphere is far smaller than the wavelength, and a value for a range is a mean over photon energy.", "r²SCAN puts the filled d bands of Cu too high, so any transitions from them begin too low, in a true metal by some tenths of an eV. These are the figures of the magnetic order that is given, and can change much with that order. The plasma energy and colour can be far off if the moments are false.", "The lowest plasmon is taken as the first energy at which ε₁ rises through zero with an ε₂ under 2, or under 5 if that zero is sharp. The strongest peak of energy loss can lie far higher. Over 8 eV ε₁ often grazes zero, so the plasmon can be many eV wide, and another zero could have counted. Its energy hasn't been tested against measurement."], "caution": "The crystal's structure or ground state is in some doubt; see the notes after the results.", "values": {"unscreened_plasma_energy_of_free_electrons_eV": 3.16, "least_unscreened_plasma_energy_over_polarisations_eV": 2.84, "polarisation_of_plasmon_and_onset": "across c", "lowest_plasmon_eV": 14.76, "interband_onset_eV": null, "reflectance_percent": {"450 nm": 54, "550 nm": 55, "633 nm": 59, "650 nm": 60}, "permittivity_at_633_nm": {"ε1": -5.5, "ε2": 19}, "interband_ε2": {"0.5 eV": 88, "0.75 eV": 61, "1 eV": 52, "1.25 eV": 39, "1.5 eV": 27, "2 eV": 19, "3 eV": 12, "5 eV": 8.7}, "plasmonic_quality_−ε1/ε2_at_633_nm": 0.29, "colour_CIELAB": {"L*": 79, "a*": 3, "b*": 2, "C*": 4}, "sunlight_absorbed_by_an_opaque_piece_percent": 38, "daylight_through_a_10_nm_film_percent": 26, "width_of_hyperbolic_range_eV": 0.0, "absorption_of_a_small_sphere_in_water_um2_per_um3": {"400 to 700 nm": 17, "700 to 1350 nm": 4.5}, "mean_interband_ε2_from_800_to_2500_nm": 50}, "structure": {"cell": {"a": 3.198, "c": 7.978}, "sites": [["Sc", "1a", 0, 0, 0], ["Zr", "1a", 0, 0, 0.4267], ["Zr", "1b", 0.5, 0.5, 0.7028], ["Cu", "1b", 0.5, 0.5, 0.2084]], "relaxed_in": "r²SCAN", "starting_structure": "a calculated one from the Alexandria database"}, "ground_state": {"method": "r²SCAN", "program": "dft", "energy_above_hull_meV_per_atom": 49, "magnetic_order": "ferromagnetic", "kind_of_order_is_decided_in_this_method": false}, "notes_on_the_results": {"notes": ["The free electrons' plasma energy is 3.16 eV (3.3 across c and 2.8 along c). The plasmon is given for light polarised across c, where the crystal conducts best. That polarisation's ε₁ first rises through zero at 2.46 eV, but with an ε₂ of 15 that is too damped to count as a plasmon. The lowest zero that is sharp, or has little loss, is the plasmon at 14.76 eV.", "For light polarised across c, the ε₂ of the transitions between bands is already over 1 at 0.3 eV, the lowest energy that is looked at, so no onset is given. A clear window, in which it stays under 1 just above the plasmon, is looked for only where the plasmon lies under 5 eV.", "At 633 nm, depending on the polarisation, it reflects 57% across c and 63% along c, a contrast of 5 points by the unrounded values.", "The absorption of a small sphere of it in water has no strong, clear peak between 0.5 and 5 eV, but rises to 60 μm² per μm³ by 5 eV. The sphere's plasmon needs ε₁ near −3.5 and a small ε₂.", "From 0.62 eV to 0.88 eV, ε₁ is negative for one polarisation and positive for another, and that is the widest of several such stretches. But to count as hyperbolic it has to be larger in size than ε₂ in both, and no such range is 0.05 eV wide. Within that stretch it comes nearest at 0.69 eV, where ε is −7.4 + 63i across c and 7.4 + 67i along c.", "The remaining notes are on the crystal's structure and ground state.", "The magnetic order is undecided, since the lowest states are too close to rank with confidence. DFT often gives a metal weak moments that the real one lacks, so this one's may not be real."]}, "run_times": {"this_property": ["r²SCAN single point with independent-particle optics (4 atoms, 2,700 k-points, 1,350-point k-mesh for the optics, 68 bands, k·p interpolation between the k-points, spin-polarised): 3.9 min on 4 vCPUs (Intel Xeon)."]}}